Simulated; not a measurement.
{"formula": "Ca2Pd4ZnSb3", "space_group": "P-4m2", "property": "electric field gradients and quadrupole couplings", "method": {"name": "r²SCAN", "program": "our DFT code", "known_error": "In our tests on 74 crystals, 83 quadrupole couplings of various elements lay typically 10% from the measured ones, and within 25% four times in five, though small ones can be far off."}, "notes": ["The gradients are for atoms at rest. Vzz is the tensor's principal value of largest size. A coupling is the size of eQVzz/h, for the isotope's tabulated quadrupole moment Q (Stone, IAEA, INDC(NDS)-0833, 2021). A site's number counts its element's sites in the structure's order.", "Spin–orbit coupling is left out, which can move the gradients at and beside Sb. In our tests it moved some heavy elements' by next to nothing, and Bi's in Bi₂Se₃ by over half."], "caution": "Some of these results are doubtful; see the notes after them.", "structure": {"cell": {"a": 4.458, "c": 10.775}, "sites": [["Ca", "2g", 0, 0.5, 0.2458], ["Pd", "1a", 0, 0, 0], ["Pd", "1b", 0.5, 0.5, 0], ["Pd", "2g", 0, 0.5, 0.6247], ["Zn", "1c", 0.5, 0.5, 0.5], ["Sb", "1d", 0, 0, 0.5], ["Sb", "2g", 0, 0.5, 0.8642]], "relaxed_in": "r²SCAN", "starting_structure": "a calculated one from the Alexandria database"}, "values": {"sites": {"Ca": {"Vzz_1e21_V_per_m2": 0.58, "asymmetry": 0.33, "isotope": "43Ca", "quadrupole_coupling_size_MHz": 0.569, "highest_NQR_line_MHz": 0.12}, "Pd1": {"Vzz_1e21_V_per_m2": 1.29, "asymmetry": 0.0, "isotope": "105Pd", "quadrupole_coupling_size_MHz": 20.6, "highest_NQR_line_MHz": 6.17}, "Pd2": {"Vzz_1e21_V_per_m2": 1.8, "asymmetry": 0.0, "isotope": "105Pd", "quadrupole_coupling_size_MHz": 28.7, "highest_NQR_line_MHz": 8.61}, "Pd3": {"Vzz_1e21_V_per_m2": 7.75, "asymmetry": 0.15, "isotope": "105Pd", "quadrupole_coupling_size_MHz": 124, "highest_NQR_line_MHz": 36.9}, "Zn": {"Vzz_1e21_V_per_m2": 2.25, "asymmetry": 0.0, "isotope": "67Zn", "quadrupole_coupling_size_MHz": 6.63, "highest_NQR_line_MHz": 1.99}, "Sb1": {"Vzz_1e21_V_per_m2": -4.98, "asymmetry": 0.0, "Vzz_axis": "along c", "isotope": "121Sb", "quadrupole_coupling_size_MHz": 65.4, "highest_NQR_line_MHz": 19.6}, "Sb2": {"Vzz_1e21_V_per_m2": 1.13, "asymmetry": 0.38, "Vzz_axis": "along c (towards a neighbouring Pd)", "isotope": "121Sb", "quadrupole_coupling_size_MHz": 14.9, "highest_NQR_line_MHz": 4.34}}}, "ground_state": {"method": "r²SCAN", "program": "our DFT code", "energy_above_hull_meV_per_atom": 50, "magnetic_order": "none"}, "notes_on_the_results": {"notes": ["At Sb2, a coarser mesh of k-points changes the gradient by 9%.", "By Löwdin's projections, Sb1's p orbital along the axis of Vzz holds 1.28 electrons, and the two across it 1.29 each on average; Sb2's p orbital along the axis of Vzz holds 1.19 electrons, and the two across it 1.26 each on average. These counts move charge from anions to cations, so they compare only between sites with like neighbours, and to about 0.03 electron. In our tests an imbalance of under 0.2 electron followed the gradient poorly.", "The gradient at Pd1, Pd2 and Pd3 is what is left of large parts that cancel. In our repeats of gradients over 0.3 × 10²¹ V/m² that passed our other checks, our DFT code's and VASP's sizes differed by over a quarter at 3 of 36 sites of Pd and 12 of 55 of Pt.", "At Ca, Pd1, Pd2, Pd3 and Zn, a coarser mesh of k-points may change the gradient by up to a quarter, or by 0.04 × 10²¹ V/m² where it is small."]}, "run_times": {"this_property": ["Our DFT code, r²SCAN single point with electric field gradients (10 atoms, 1,960 k-points): 33 s on 16 vCPUs (AMD EPYC).", "Our DFT code, r²SCAN single point with electric field gradients (10 atoms, 800 k-points): 53 s on 4 vCPUs (AMD EPYC).", "Our DFT code, r²SCAN single point (10 atoms, 384 k-points): 39 s on 4 vCPUs (AMD EPYC).", "Together these used 15 vCPU-minutes."]}}